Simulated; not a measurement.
{"formula": "BaFe12O19", "space_group": "P6_3/mmc", "property": "the phonon spectrum, its stability, and the vibrational entropy and zero-point energy", "method": {"name": "harmonic phonons, starting from the crystal as relaxed in r²SCAN+U (U = 2.5 eV on Fe)", "program": "dft", "settings": {"functional": "r2SCAN+U"}, "run_in": "r²SCAN+U", "as_run": ["The LO–TO splitting is from Born charges and ε∞ found by perturbation theory with PBEsol+U, on the crystal as relaxed in that, with a U of 3.5 eV on Fe."], "by_quantity": ["highest phonon at Γ without LO–TO splitting: r²SCAN+U, harmonic"], "in_general": "Force constants come from frozen waves, after relaxing the crystal again if the functional is another, and the LO–TO splitting from Born charges. Anharmonicity is left out, so a structure that heat keeps stable can have imaginary modes. Soft modes depend strongly on the cell, and therefore on the functional. Nine in ten simple crystals' entropies lie within 6% of measured ones (76 tests; CRC Handbook; Robie and Hemingway, 1995). The DFT code gives the forces and Born charges. Our own scripts find the force constants and frequencies at the calculated wavevectors. phonopy interpolates between them, and the scripts sum over its modes."}, "notes": ["Dispersion: the lowest and highest modes' frequencies in cm⁻¹ along three lines from Γ, in the reciprocal axes of the conventional cell, up to the wave that doubles the primitive cell. A point with * is interpolated. At ζ = 0 the modes have the field of a long wave along that line."], "caution": "Some of these results are doubtful; see the notes after them.", "structure": {"cell": {"a": 5.912, "c": 23.184}, "sites": [["Ba", "2c", "1/3", "2/3", 0.25], ["Fe", "2a", 0, 0, 0], ["Fe", "2b", 0, 0, 0.25], ["Fe", "4f", "1/3", "2/3", 0.5273], ["Fe", "4f", "1/3", "2/3", 0.6904], ["Fe", "12k", 0.1686, 0.3372, 0.1083], ["O", "4e", 0, 0, 0.1514], ["O", "4f", "1/3", "2/3", 0.0548], ["O", "6h", 0.818, 0.636, 0.25], ["O", "12k", 0.1566, 0.3132, 0.5521], ["O", "12k", 0.4977, -0.0046, 0.1494]], "relaxed_in": "r²SCAN+U (U = 2.5 eV on Fe)", "starting_structure": "a measured one from the Crystallography Open Database"}, "values": {"has_no_imaginary_phonon_by_r²SCAN+U": false, "lowest_optical_phonon_at_Γ_(negative_if_imaginary)_by_r²SCAN+U_in_cm⁻¹": -24, "highest_phonon_at_Γ_without_the_LO_shift_by_r²SCAN+U_in_cm⁻¹": 717, "lowest_phonon_among_the_waves_that_double_the_cell_(negative_if_imaginary)_by_r²SCAN+U_in_cm⁻¹": -39, "most_imaginary_phonon_(negative_or_0_if_there_is_none)_by_r²SCAN+U_in_cm⁻¹": -39, "top_of_the_phonon_spectrum_by_r²SCAN+U_in_cm⁻¹": 726, "mean_phonon_frequency_by_r²SCAN+U_in_cm⁻¹": null, "ratio_of_the_lowest_phonon_gap's_upper_edge_to_its_lower_(1_if_there_is_no_gap)_by_r²SCAN+U": null, "zero-point_energy_by_r²SCAN+U_in_meV_per_atom": null, "vibrational_entropy_at_298_K_by_r²SCAN+U_in_J/(K·mol_of_atoms)": null, "harmonic_heat_capacity_at_298_K_by_r²SCAN+U_in_J/(K·mol_of_atoms)": null}, "notes_on_the_results": {"notes": ["Harmonic phonons with r²SCAN+U, by frozen waves at 4 distinct wavevectors, interpolated by phonopy from a superlattice that is at least 11 Å across. The LO–TO splitting is from Born charges and ε∞ found by perturbation theory with PBEsol+U, on the crystal as relaxed in that, with a U of 3.5 eV on Fe.", "Stability: there are imaginary modes at 3 of the 4 wavevectors that were calculated. The lowest mode is 39i cm⁻¹ at M. It has 98% of its kinetic energy on Fe, and moves the atoms mostly along c. Fe moves furthest. So the crystal would distort at 0 K, unless zero-point motion prevents it. Heat can make such a structure stable, which harmonic phonons can't show.", "At Γ the optical modes are at 24i, 43, 51 (×2), 52 (×2), 90 (×2), 90 (×2), 97, 98, 103 (×2), 118, 123, 123, 129, 129, 130 (×2), 136 (×2), 145, 167 (×2), 168 (×2), 173 (×2), 173 (×2), 175 (×2), 178 (×2), 186 (×2), 186 (×3), 187 (×2), 197, 204, 211 (×2), 212, 213 (×2), 214, 217, 227 (×2), 229 (×2), 241 (×2), 247 (×2), 250 (×2), 257, 262 (×2), 272 (×2), 276, 276, 285 (×2), 285 (×2), 286 (×2), 287 (×2), 295, 296 (×2), 300, 314, 317 (×2), 318 (×2), 322 (×2), 323 (×2), 326, 329, 331, 340 (×2), 342, 348 (×2), 350 (×2), 354 (×2), 355, 356, 360 (×2), 385 (×2), 388 (×2), 392 (×2), 397 (×2), 399, 410, 411, 417, 418 (×2), 418 (×2), 419 (×2), 419 (×2), 446, 446, 447, 447, 448 (×2), 449 (×2), 451 (×2), 451 (×2), 452, 461, 463, 471, 487, 492, 493, 505, 509, 529 (×2), 530 (×2), 532 (×2), 532 (×2), 541 (×2), 542 (×2), 542 (×2), 544 (×2), 571 (×2), 571 (×2), 592, 601 (×2), 603 (×2), 604 (×2), 605 (×2), 610, 610, 658, 666, 666, 680, 682, 685, 687, 689, 691, 717 and 717 cm⁻¹. That is without the field of a longitudinal wave, which raises no mode above the highest. The whole spectrum's top is 726 cm⁻¹.", "On the zone's boundary, where a wave doubles the cell, the lowest mode at each point is 39i cm⁻¹ at M, 38i cm⁻¹ at L and 27 cm⁻¹ at A.", "The following don't count as values, since they need every mode to be real. With every imaginary mode, which is 1.0% of all, taken as a real one of the same size, the sums over the zone give a mean frequency of 354 cm⁻¹, a zero-point energy of 65.8 meV per atom, and at 298 K an entropy of 18.5 and a heat capacity of 19.3 J/(K·mol of atoms). The lowest gap in the spectrum runs from 509 to 520 cm⁻¹.", "Along (ζ, 0, 0), ζ = 0: 24i, 0 (×3), 43, 51 (×2), 52 (×2), 90, 90 (×2), 91, 97, 98, 103 (×2), 118, 123 (×2), 129, 129, …, 687, 689, 691, 717, 717; ζ = 1/4*: 37i, 23i, 59, 61, 74, 80, 83, 85, 94, 95, 104, 107, 107, 111, 121, …, 677, 690, 690, 722, 722; ζ = 1/2: 39i, 36i, 86, 88, 93, 95, 98, 99, 111, 112, 119, 119, 123, 126, 132, …, 675, 689, 692, 726, 726.", "Along (ζ, ζ, 0), ζ = 0: as above; ζ = 1/3*: 39i, 38i, 92 (×2), 93, 94, 95 (×2), 128, 129, 131 (×2), 131 (×2), 138 (×2), 143, 149 (×2), 150, 151, …, 661, 663, 687, 688, 725 (×2); ζ = 1/2: 39i, 36i, 86, 88, 93, 95, 98, 99, 111, 112, 119, 119, 123, 126, 132, …, 675, 689, 692, 726, 726.", "Along (0, 0, ζ), ζ = 0: 0 (×3), 43, 44, 51 (×2), 52 (×2), 90 (×2), 90 (×2), 97, 98, 103 (×2), 123 (×2), 125, 129, 129, 130 (×2), …, 688, 689, 691, 717, 717; ζ = 1/4*: 13 (×2), 26, 39 (×2), 44, 45, 63 (×2), 75, 82 (×2), 96 (×2), 102 (×2), 114, 123 (×2), 124, 129 (×2), 130 (×2), …, 688, 690, 691, 717, 717; ζ = 1/2: 27 (×4), 44 (×2), 52 (×2), 73 (×4), 100 (×4), 122 (×2), 123 (×2), 129 (×2), 133 (×4), 163 (×2), 169 (×4), 171 (×4), 177 (×4), 186 (×2), 186 (×4), …, 666 (×2), 681 (×2), 687 (×2), 691 (×2), 717 (×2)."], "on_the_method": {"caveats": ["Stability: there are imaginary modes at 3 of the 4 wavevectors that were calculated.", "The following don't count as values, since they need every mode to be real. With every imaginary mode, which is 1.0% of all, taken as a real one of the same size, the sums over the zone give a mean frequency of 354 cm⁻¹, a zero-point energy of 65.8 meV per atom, and at 298 K an entropy of 18.5 and a heat capacity of 19.3 J/(K·mol of atoms)."]}}, "run_times": {"this_calculation": ["r²SCAN+U single point, 29 runs (64 atoms, 72 k-points, spin-polarised): 51 s to 8.0 min each on 16 vCPUs, summing to 2.0 h.", "r²SCAN+U single point, 72 runs (128 atoms, 36 k-points, spin-polarised): 4.8 to 15 min each on 32 vCPUs, summing to 8.1 h.", "PBEsol+U single point (64 atoms, 16 k-points, spin-polarised): 38 s on 4 vCPUs (AMD EPYC).", "PBEsol+U single point (64 atoms, 98 k-points, spin-polarised): 47 s on 16 vCPUs (Intel Xeon).", "PBEsol+U relaxation (64 atoms, 16 k-points, spin-polarised, 5 steps): 53 s on 16 vCPUs (AMD EPYC).", "PBEsol+U single point with band energies, 3 runs (64 atoms, 98 k-points, spin-polarised): from 41 s (bands at 3 k-points) to 79 s (bands at 28 k-points) on 16 vCPUs (AMD EPYC), summing to 3.2 min.", "PBEsol+U DFPT permittivity and Born charges with their ground state (64 atoms, 50 k-points, 72-point k-mesh for the field's response in a reduced basis, spin-polarised): 16 min on 32 vCPUs (AMD EPYC).", "phonopy, phonon spectrum and thermal properties from given force constants (64 atoms): 35 s on 4 vCPUs (Intel Xeon).", "phonopy, phonon dispersion from given force constants (64 atoms): 4 s on 4 vCPUs (Intel Xeon).", "Together these used 301 vCPU-hours."]}}